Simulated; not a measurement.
{"formula": "RbTaV2O8", "space_group": "Pnma", "property": "surface energy and band edges", "of": {"face": "(2 1 1)", "termination": "2 O (out of 3 O), with Rb (out of RbO) at 0.33 Å, O (out of RbO) at 0.59 Å, Ta at 0.71 Å, O (out of 3 O) at 0.81 Å and O at 1.00 Å beneath it as cut"}, "method": {"name": "r²SCAN on a slab", "program": "dft"}, "notes": ["The cut isn't flat, but goes round some atoms.", "The cut breaks 8.5 Rb–O (2.94 to 3.45 Å), 4.2 Ta–O (1.96 to 1.98 Å) and 1.1 V–O (1.75 Å) bonds per nm², for the two new faces together.", "The slab is bare and stoichiometric. A learned potential (PET-OMat) chose its cut and starting positions, from which r²SCAN relaxed it, with its middle held.", "The values leave out spin–orbit coupling.", "The remaining notes are on the crystal's structure and ground state.", "In a chromate or an alkali metal's vanadate, the gap in r²SCAN can be too wide, as four were by 15 to 23% in our tests."], "caution": "Some of these results are doubtful; see the notes after them.", "values": {"surface_energy_J_per_m2": null, "ionisation_energy_eV": null, "electron_affinity_eV": null}, "structure": {"cell": {"a": 14.904, "b": 5.595, "c": 9.088}, "sites": [["Rb", "4c", 0.1108, 0.25, 0.0562], ["Ta", "4c", 0.16, 0.25, 0.5033], ["V", "4c", 0.3362, 0.25, 0.2476], ["V", "4c", 0.4388, 0.25, 0.816], ["O", "4c", 0.0386, 0.25, 0.5866], ["O", "4c", 0.282, 0.25, 0.4193], ["O", "4c", 0.4427, 0.25, 0.2739], ["O", "4c", 0.4573, 0.25, 0.6405], ["O", "8d", 0.1241, 0.0035, 0.3601], ["O", "8d", 0.1957, 0.0014, 0.6469]], "relaxed_in": "r²SCAN", "starting_structure": "a calculated one from the Materials Project", "slab": {"atoms": 144, "thickness_A": 12.0, "surface_cell": {"a": 10.67, "b": 18.33, "gamma": 105.2}}}, "ground_state": {"method": "r²SCAN", "program": "dft", "energy_above_hull_meV_per_atom": 0, "magnetic_order": "none"}, "notes_on_the_results": {"notes": ["More than 3.5 Å below the face, neighbouring atoms move 0.7 Å against each other as the slab relaxes, so it may no longer be a piece of this crystal. So its figures are unreliable, and none is given as a value."], "on_the_method": {"known_error": "None applies, since it gives no value."}}, "run_times": {"this_property": ["The learned potential PET-OMat, first guess at the structure, which DFT may not use (48 atoms): 18 s on 4 vCPUs (AMD EPYC).", "The learned potential PET-OMat, screening and relaxations of candidate slabs, 4 runs: from 2.8 min (at most 128 atoms, 1 face) to 22 min (at most 200 atoms, 8 faces) on 16 vCPUs, summing to 39 min.", "r²SCAN relaxation in a fixed cell, 5 runs (cell with vacuum): from 34 s (48 atoms, 6 k-points, 8 steps) to 4.4 min (144 atoms, 6 k-points, 11 steps) on 16 vCPUs (Intel Xeon), summing to 12 min.", "r²SCAN single point, 8 runs: from 15 s (48 atoms, 24 k-points) to 2.7 min (144 atoms, 8 k-points, cell with vacuum) on 16 vCPUs (Intel Xeon), summing to 9.2 min.", "r²SCAN single point (48 atoms, 6 k-points, cell with vacuum): 51 s on 4 vCPUs (Intel Xeon).", "r²SCAN single point with band energies, 3 runs: from 17 s (48 atoms, 18 k-points, bands at 1 k-point) to 7.4 min (144 atoms, 8 k-points, bands at 18 k-points, cell with vacuum) on 16 vCPUs (Intel Xeon), summing to 11 min.", "r²SCAN single point with band energies (48 atoms, 8 k-points, bands at 1 k-point): 24 s on 4 vCPUs (Intel Xeon).", "HSE06 single point with band energies (48 atoms, 8 k-points, bands at 2 k-points): 40 s on 32 vCPUs (Intel Xeon).", "HSE06 single point (48 atoms, 6 k-points, cell with vacuum): 2.4 min on 16 vCPUs (Intel Xeon).", "Together these used 20 vCPU-hours.", "These runs were for 3 cuts of its faces together."]}}